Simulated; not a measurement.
{"formula": "Ag2PtBr6", "space_group": "R-3", "property": "refractive index and optical absorption", "method": {"name": "r²SCAN+rVV10 by independent particles, moved to HSE06's gap, without excitons, local fields, phonons or spin–orbit coupling", "program": "dft", "known_error": "In our tests on 54 crystals with direct gaps over 1.2 eV, it missed the refractive index measured below the gap by 3% on average, while Abbe numbers were about a quarter too high, and absorption near the edge was often only half the measured."}, "notes": ["Local fields would lower the index and the absorption most for light polarised perpendicular to its layers. In our tests on four layered semiconductors, that index less the one within the layers was 0.2 to 0.6 too high, so a large birefringence may be half the real one, and a small one many times too small or of the wrong sign. If p, d or f levels of Pt form a band edge, spin–orbit coupling mixes them, which can brighten a weak or forbidden transition, though not one that parity forbids.", "The onsets share the error of HSE06's gap. In our tests on nine compounds of Pd, Pt or Ir without moments, none an oxide, fluoride or chloride, HSE06 missed the measured gap by 0.3 eV on average, either way.", "Coordinates of k are in the reciprocal axes of the conventional cell.", "The remaining notes are on the crystal's structure and ground state.", "r²SCAN+rVV10 puts Cu's and Ag's filled d levels too high, so such a compound's gap is typically 1 to 2 eV too narrow, and can close."], "values": {"refractive_index_at_long_wavelengths": 2.47, "electronic_permittivity": 6.12, "refractive_index_at_589_nm": 3.08, "refractive_index_at_589_nm_by_polarisation": {"across c": 3.14, "along c": 2.96}, "birefringence_at_long_wavelengths": 0.055, "birefringence_at_589_nm": 0.188, "abbe_number": null, "onset_of_direct_absorption_at_1_per_μm_eV": 2.17, "onset_above_band_gap_eV": 0.11, "onset_of_direct_absorption_at_10_per_μm_eV": 2.27, "direct_absorption_at_589_nm_per_μm": 0, "efficiency_of_an_ideal_solar_cell_0.5_μm_thick_by_direct_absorption_percent": 18.0}, "structure": {"cell": {"a": 6.852, "c": 17.29}, "sites": [["Ag", "6c", 0, 0, 0.301], ["Pt", "3a", 0, 0, 0], ["Br", "18f", 0.0348, 0.3115, 0.0834]], "relaxed_in": "r²SCAN+rVV10", "starting_structure": "a calculated one, made by putting other elements into a structure from the Materials Project or the Crystallography Open Database and relaxing it with the learned potential PET-OMat"}, "ground_state": {"method": "r²SCAN+rVV10", "program": "dft", "energy_above_hull_meV_per_atom": 0, "magnetic_order": "none"}, "notes_on_the_results": {"notes": ["Every transition is moved up by 0.87 eV, which makes the least direct gap 2.17 eV, as in HSE06. The band gap in HSE06 is 2.06 eV, and without phonons nothing is absorbed between the two.", "The transition across r²SCAN+rVV10's least direct gap, at a point near k = (0.13, 0.41, 1.02), is weak: its Kane energy 2|p|²/m is 0.12 eV, as a mean over polarisations (0.17 across c and 0.00 along c). The first transition at that point whose mean Kane energy is 1 eV or more lies 2.70 eV higher. But absorption is strong just above that gap, so the transition across the least direct gap doesn't describe the edge.", "Up to 9 eV, the mean ε₂, smoothed by 0.1 eV, has peaks of 5.6 at 2.8 eV, 4.8 at 3.4 eV, 5.1 at 6.1 eV and 4.7 at 8.1 eV.", "The mean index rises by 0.1917 from 656 to 486 nm, for an Abbe number of 10.9, which doesn't count, since the crystal absorbs at or near those wavelengths.", "Sunlight (AM1.5G) offers 13.3 mA/cm² above the band gap of 2.06 eV, of which a film 500 nm thick on a mirror, with no reflection at its front, absorbs 11.2 by direct transitions. With only the radiative loss of a perfect absorber with that gap, a film's efficiency would be 18.0%."]}, "run_times": {"this_property": ["HSE06 single point with band energies (9 atoms, 4×4×4 k-mesh, bands at 4 k-points): 25 s on 16 vCPUs (AMD EPYC).", "r²SCAN+rVV10 single point with independent-particle optics (9 atoms, 4×4×4 k-mesh, 97 bands, k·p interpolation between the k-points): 33 s on 4 vCPUs (AMD EPYC).", "r²SCAN+rVV10 single point with independent-particle optics (9 atoms, 4×4×4 k-mesh, 1 k-point for the optics, 20 empty bands): 15 s on 4 vCPUs (AMD EPYC).", "Together these used 9.9 vCPU-minutes."]}}